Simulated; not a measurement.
{"formula": "BaSrCa2In2", "space_group": "P-3m1", "property": "electric field gradients and quadrupole couplings", "method": {"name": "r²SCAN", "program": "dft", "known_error": "In our tests on 74 crystals, none a known magnet or with a U, 83 quadrupole couplings lay typically 10% from the measured ones, but small ones can be far off, and in four salts with nearly degenerate d orbitals Fe's Mössbauer splittings were mostly 1.6 to 3 times too large."}, "notes": ["The gradients are for atoms at rest. Vzz is the tensor's principal value of largest size. A coupling is the size of eQVzz/h, for the isotope's tabulated quadrupole moment Q (Stone, IAEA, INDC(NDS)-0833, 2021).", "Spin–orbit coupling is left out, which can move the gradients at and beside In. In our tests it moved some heavy elements' by next to nothing, and Bi's in Bi₂Se₃ by over half.", "The gradients are those of the magnetic state, whose order, uneven filling of the orbitals or slight distortion can give a site a gradient or an asymmetry that the structure's symmetry forbids. Where it makes a site's atoms differ, the largest is given. An NQR line leaves out the hyperfine field of that order, which would split it."], "caution": "Some of these results are doubtful; see the notes after them.", "values": {"sites": {"Ba": {"Vzz_1e21_V_per_m2": 1.46, "asymmetry": 0.0, "isotope": "137Ba", "quadrupole_coupling_size_MHz": 8.3, "highest_NQR_line_MHz": 4.15}, "Sr": {"Vzz_1e21_V_per_m2": 1.62, "asymmetry": 0.0, "isotope": "87Sr", "quadrupole_coupling_size_MHz": 12.0, "highest_NQR_line_MHz": 1.99}, "Ca": {"Vzz_1e21_V_per_m2": 1.77, "asymmetry": 0.0, "isotope": "43Ca", "quadrupole_coupling_size_MHz": 1.75, "highest_NQR_line_MHz": 0.375}, "In": {"Vzz_1e21_V_per_m2": 9.99, "asymmetry": 0.0, "Vzz_axis": "along c (towards a neighbouring Ca)", "isotope": "115In", "quadrupole_coupling_size_MHz": 187, "highest_NQR_line_MHz": 31.1}}}, "structure": {"cell": {"a": 5.684, "c": 7.98}, "sites": [["Ba", "1a", 0, 0, 0], ["Sr", "1b", 0, 0, 0.5], ["Ca", "2d", "1/3", "2/3", 0.2837], ["In", "2d", "1/3", "2/3", 0.7315]], "relaxed_in": "r²SCAN", "starting_structure": "a calculated one from the Alexandria database"}, "ground_state": {"method": "r²SCAN", "program": "dft", "energy_above_hull_meV_per_atom": 59, "magnetic_order": "ferromagnetic", "kind_of_order_is_decided_in_this_method": false}, "notes_on_the_results": {"notes": ["By Löwdin's projections, In's p orbital along the axis of Vzz holds 0.81 electrons, and the two across it 0.95 each on average. These counts move charge from anions to cations, so they compare only between sites with like neighbours, and to about 0.03 electron. In our tests an imbalance of under 0.2 electron followed the gradient poorly.", "At Ba, Sr and Ca, a coarser mesh of k-points may change the gradient by up to a quarter, or by 0.04 × 10²¹ V/m² where it is small.", "The remaining notes are on the crystal's structure and ground state.", "The magnetic order is undecided, since a rougher run with opposed spins, which are slight within the atomic spheres, ended near or below parallel spins and wasn't followed up. DFT often gives a metal weak moments that the real one lacks, so this one's may not be real."]}, "run_times": {"this_property": ["r²SCAN single point with electric field gradients, 2 runs (6 atoms, spin-polarised): 30 s (972 k-points) and 64 s (2,304 k-points) on 16 vCPUs (AMD EPYC).", "r²SCAN single point (6 atoms, 525 k-points, spin-polarised): 79 s on 4 vCPUs (AMD EPYC).", "Together these used 30 vCPU-minutes."]}}